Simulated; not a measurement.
{"formula": "Ca2BiMnO6", "space_group": "C2/m", "property": "effective masses", "method": {"name": "r²SCAN+U without spin–orbit coupling or phonons, as the bare bands' conductivity masses, averaged over each edge's carriers at 300 K", "program": "The DFT code and BoltzTraP2 26.3.1", "known_error": "We have no test on magnets, whose masses depend strongly on the functional and the U."}, "notes": ["A carrier's mass is the harmonic mean over directions.", "The distance to the next band is the least at one k-point, among the states within 0.1 eV of the edge.", "Spin–orbit coupling on its heavy atoms can change the masses markedly.", "The moments are held in their order, which a real crystal may have lost at 300 K. Another order, even of nearly the same energy, can halve or double a heavy mass.", "These masses can depend strongly on the U, and with the same U two codes differed by a quarter in one of our tests. Real carriers in such a crystal may hop as small polarons, which are left out.", "The remaining notes are on the crystal's structure and ground state.", "In our tests on oxides, the gap in r²SCAN with a U missed measured ones by 0.5 eV on average, and was about as often too wide as too narrow.", "r²SCAN+U can choose the wrong magnetic order, or give one to a crystal that really has none."], "caution": "Some of these results are doubtful; see the notes after them.", "structure": {"cell": {"a": 9.705, "b": 5.527, "c": 5.527, "beta": 121.73}, "sites": [["Ca", "4i", 0.244, 0, 0.7151], ["Bi", "2a", 0, 0, 0], ["Mn", "2d", 0, 0.5, 0.5], ["O", "4i", 0.2418, 0, 0.1314], ["O", "8j", 0.0644, 0.2594, 0.3277]], "relaxed_in": "r²SCAN+U (U = 1.7 eV on Mn)", "starting_structure": "a calculated one from the Alexandria database"}, "values": {"electron_mass_mₑ": 1.1, "electron_masses_by_direction_mₑ": {"along b": 0.95, "at 11° from [10−1]": 1.1, "at 24° from [101]": 1.2}, "electron_density_of_states_mass_mₑ": 1.0, "effective_density_of_conduction_states_at_300_K_per_cm3": 2.7e+19, "distance_to_the_next_conduction_band_of_its_spin_eV": 0.98, "hole_mass_mₑ": 2.5, "hole_masses_by_direction_mₑ": {"at 17° from the normal to the bc plane": 1.8, "along b": 2.3, "at 17° from c": 5.1}, "hole_density_of_states_mass_mₑ": 3.5, "effective_density_of_valence_states_at_300_K_per_cm3": 1.6e+20, "distance_to_the_next_valence_band_of_its_spin_eV": 0.81}, "ground_state": {"method": "r²SCAN+U", "program": "dft", "energy_above_hull_meV_per_atom": 80, "magnetic_order": "antiferromagnetic"}, "notes_on_the_results": {"notes": ["The gap of these bands, 0.74 eV, is well under HSE06's, 1.68, but HSE06 can overstate the gaps of such compounds, so either may be the nearer.", "The magnetic cell is twice as large as the crystal's primitive cell. That folds the bands, so the next band can be the same one, brought from another wavevector.", "The remaining notes are on the crystal's structure and ground state.", "Another structure of this formula, one from OQMD in space group Cmc2_1, lies 36 meV per atom below the crystal."]}, "run_times": {"this_property": ["r²SCAN+U single point with band energies, 5 runs (20 atoms, 150 k-points, spin-polarised): from 20 s (bands at 262 k-points) to 49 s (bands at 320 k-points) on 16 vCPUs (AMD EPYC), summing to 2.7 min.", "BoltzTraP2, band interpolation and Boltzmann transport (20 atoms, 4 bands, 584 irreducible k-points): 7 s on 4 vCPUs (Intel Xeon).", "Together these used 43 vCPU-minutes."]}}